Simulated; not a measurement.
{"formula": "Sr3Fe2PtO9", "space_group": "P-3m1", "property": "magnetic ordering temperature, exchange couplings and magnons", "method": {"name": "r²SCAN linear response, with a classical Monte Carlo", "program": "The DFT code and UppASD 6.0.2"}, "notes": ["These values belong to the calculated collinear order, which may well not be the real one, and another order would have others.", "The spins are turned slightly, with all the electrons free to relax, and the energy is mapped on E = −Σ J e·e over pairs of unit vectors, so a positive J favours parallel spins.", "The response leaves out the U with which the crystal was relaxed.", "The model leaves out anisotropy, which can hold a collinear order against a small gain.", "The Curie–Weiss temperature is much rougher than an ordering temperature, and can have the wrong sign where couplings compete.", "A coupling's neighbours are the number of such pairs that an atom of its first site has, on average.", "An element's sites are numbered as they come in the structure.", "The values leave out spin–orbit coupling.", "The remaining notes are on the crystal's structure and ground state.", "The magnetic orders were compared without spin–orbit coupling, which is strong on Pt, and can change which is lowest.", "r²SCAN+U can choose the wrong magnetic order, or give one to a crystal that really has none."], "caution": "Some of these results are doubtful; see the notes after them.", "values": {"curie_temperature_K": null, "mean_field_temperature_K": 745, "curie_weiss_temperature_K": 744, "model_keeps_the_order": false, "magnon_bandwidth_meV": null, "mean_spins_with_what_they_induce_μB": {"Fe": 4.56}, "chief_couplings": [{"pair": "Fe–Fe", "distance_Å": 3.86, "neighbours": 3, "J_meV": 68.6}, {"pair": "Fe–Fe", "distance_Å": 5.52, "neighbours": 6, "J_meV": -3.2}, {"pair": "Fe–Fe", "distance_Å": 5.61, "neighbours": 3, "J_meV": 3.2}, {"pair": "Fe–Fe", "distance_Å": 7.87, "neighbours": 3, "J_meV": 5.4}, {"pair": "Fe–Fe", "distance_Å": 11.73, "neighbours": 6, "J_meV": -3.4}, {"pair": "Fe–Fe", "distance_Å": 11.73, "neighbours": 6, "J_meV": 0.1}]}, "structure": {"cell": {"a": 5.523, "c": 6.797}, "sites": [["Sr", "1a", 0, 0, 0], ["Sr", "2d", "1/3", "2/3", 0.3313], ["Fe", "2d", "1/3", "2/3", 0.8394], ["Pt", "1b", 0, 0, 0.5], ["O", "3e", 0.5, 0, 0], ["O", "6i", 0.1675, 0.8325, 0.6679]], "relaxed_in": "r²SCAN+U (U = 2.5 eV on Fe)", "starting_structure": "a calculated one from the Alexandria database"}, "ground_state": {"method": "r²SCAN+U", "program": "dft", "energy_above_hull_meV_per_atom": 24, "magnetic_order": "ferromagnetic", "kind_of_order_is_decided_in_this_method": false}, "notes_on_the_results": {"notes": ["An oxide or a halide without a gap is often a false metal, whose couplings can be far from the real crystal's.", "In this calculation it is a metal. The moments on Pt (0.49 μB), O1 (0.14 μB) and O2 (0.17 μB) count as induced, and not as spins. Induced moments are by Hirshfeld's partitioning.", "All of one atom's couplings add up to: Fe +192 meV. The model fades them out between 12 and 24 Å, and each sum is of the faded ones, though the chief couplings are given whole.", "Cooled in UppASD, the model ends in a spiral with a period of about 34 Å, 0.23 meV per spin below this order. That gain is 0.2% of the cooled state's energy. In that state the Fe–Fe pairs at 7.87 Å that are parallel in this order have a mean cosine of +0.42, and the Fe–Fe pairs at 11.73 Å that are parallel in this order have a mean cosine of +0.31.", "In a classical Monte Carlo (UppASD) the cooled state orders at 275 K, against 745 K in mean field. Since that state isn't the collinear order that was calculated, only the mean-field figure, which is nearly the same for both, is given as a value.", "The response is on a k-mesh of 486 points, with a smearing of 0.1 eV.", "A metal's distant couplings converge slowly. In our test on 142 metals of up to 16 atoms, by the force theorem, a k-mesh 1.5 times as fine, with the couplings faded out by 36 Å, changed the mean-field temperature by a median 1%. It changed those stiffnesses and magnon speeds that we would give as values by a median 3%, and one in ten by over 14%, and it reversed the order's stability against small turns in 9 of the metals.", "The remaining notes are on the crystal's structure and ground state.", "The magnetic order is undecided, since the lowest states are too close to rank with confidence.", "The ground state's Fermi level lies about 0.7 eV below a gap of about 0.6 eV, with 2 holes between them for every 15 atoms.", "The crystal comes out as a metal with its U, which suits insulators: a U favours moments, and an order of charges or orbitals that would open a gap can be missed."]}, "run_times": {"this_property": ["r²SCAN single point (15 atoms, 100 k-points, spin-polarised, light settings): 16 s on 4 vCPUs (AMD EPYC).", "r²SCAN single point with exchange couplings (15 atoms, 486 k-points, spin-polarised): 6.6 min on 4 vCPUs (Intel Xeon).", "UppASD, classical Heisenberg Monte Carlo temperature scan with the model's ground state (2 spins and 627 couplings per cell, supercells of some thousands of spins): 5.6 min on 2 vCPUs (AMD EPYC).", "Together these used 39 vCPU-minutes."]}}